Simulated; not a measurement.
{"formula": "YAcCu2Ge2", "space_group": "P-3m1", "property": "electric field gradients and quadrupole couplings", "method": {"name": "r²SCAN", "program": "dft", "known_error": "In our tests on 74 crystals, 83 quadrupole couplings of various elements lay typically 10% from the measured ones, and within 25% four times in five, though small ones can be far off."}, "notes": ["The gradients are for atoms at rest. Vzz is the tensor's principal value of largest size. A coupling is the size of eQVzz/h, for the isotope's tabulated quadrupole moment Q (Stone, IAEA, INDC(NDS)-0833, 2021).", "We haven't compared a gradient at Ac with measurement, so the known error doesn't cover it.", "The values leave out spin–orbit coupling."], "caution": "Some of these results are doubtful; see the notes after them.", "values": {"sites": {"Y": {"Vzz_1e21_V_per_m2": -0.07, "asymmetry": 0.0}, "Ac": {"Vzz_1e21_V_per_m2": -13.5, "asymmetry": 0.0}, "Cu": {"Vzz_1e21_V_per_m2": 7.49, "asymmetry": 0.0, "Vzz_axis": "along c", "isotope": "63Cu", "quadrupole_coupling_size_MHz": 39.8, "highest_NQR_line_MHz": 19.9}, "Ge": {"Vzz_1e21_V_per_m2": -0.44, "asymmetry": 0.0, "isotope": "73Ge", "quadrupole_coupling_size_MHz": 2.08, "highest_NQR_line_MHz": 0.346}}}, "structure": {"cell": {"a": 4.284, "c": 8.071}, "sites": [["Y", "1a", 0, 0, 0], ["Ac", "1b", 0, 0, 0.5], ["Cu", "2d", "1/3", "2/3", 0.2153], ["Ge", "2d", "1/3", "2/3", 0.7736]], "relaxed_in": "r²SCAN", "starting_structure": "a calculated one from the Alexandria database"}, "ground_state": {"method": "r²SCAN", "program": "dft", "energy_above_hull_meV_per_atom": 0, "magnetic_order": "none"}, "notes_on_the_results": {"notes": ["By Löwdin's projections, Cu's d orbitals hold 9.70 electrons, and dxy + dx²−y² − (dxz + dyz)/2 − dz² is −0.04, with z along the axis of Vzz. These counts move charge from anions to cations, so they compare only between sites with like neighbours, and to about 0.03 electron. A positive imbalance makes Vzz more positive, but uneven p orbitals, which aren't counted, often outweigh it.", "At Y, Ac and Ge, a coarser mesh of k-points may change the gradient by up to a quarter, or by 0.04 × 10²¹ V/m² where it is small."]}, "run_times": {"this_property": ["r²SCAN single point with electric field gradients (6 atoms, 3,630 k-points): 27 s on 16 vCPUs (Intel Xeon).", "r²SCAN single point with electric field gradients (6 atoms, 1,800 k-points): 70 s on 4 vCPUs (Intel Xeon).", "r²SCAN single point (6 atoms, 882 k-points): 46 s on 4 vCPUs (Intel Xeon).", "Together these used 15 vCPU-minutes."]}}